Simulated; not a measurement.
{"formula": "LiLuCuAl", "space_group": "F-43m", "property": "Bader charges", "method": {"name": "r²SCAN, with Bader's analysis of the density", "program": "our DFT code", "known_error": "In our tests on over 100 crystals, our DFT code's and VASP's mean charges of an element differed by 0.01 e in the median, and by about 0.3 e at most, in perchlorates, where our DFT code's match a calculation with all the electrons."}, "notes": ["A Bader charge is not an oxidation state: in a salt it's usually smaller, and in an alloy it also counts how the atoms share the space.", "Our own script averages the atoms' charges, and gives any maximum of the density on a bond between two like atoms of a non-metal or metalloid to those atoms.", "Electrons between the atoms, as in an electride, count as an atom's unless the density has a maximum there."], "caution": "The crystal's structure or ground state is in some doubt; see the notes after the results.", "values": {"mean_charges_e": {"Li": 0.82, "Lu": 1.36, "Cu": -1.78, "Al": -0.39}, "mean_basin_volumes_Å3": {"Li": 3.3, "Lu": 16.1, "Cu": 23.6, "Al": 21.3}}, "structure": {"cell": {"a": 6.363}, "sites": [["Li", "4a", 0, 0, 0], ["Lu", "4c", 0.25, 0.25, 0.25], ["Cu", "4b", 0.5, 0.5, 0.5], ["Al", "4d", 0.75, 0.75, 0.75]], "relaxed_in": "r²SCAN", "starting_structure": "a calculated one from the Open Quantum Materials Database"}, "ground_state": {"method": "r²SCAN", "program": "our DFT code", "energy_above_hull_meV_per_atom": 18, "magnetic_order": "none"}, "notes_on_the_results": {"notes": ["The remaining notes are on the crystal's structure and ground state.", "The ground state's bands, in r²SCAN, touch or overlap only slightly, and that functional can close a real gap."]}, "run_times": {"this_property": ["Our DFT code, r²SCAN single point with Bader charges (4 atoms, 15×15×15 k-mesh): 23 s on 4 vCPUs (Intel Xeon)."]}}